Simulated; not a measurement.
{"material": "amorphous SiO₂/largely crystalline HfO₂ with an oxide layer of 75% Th and 25% Ge", "family": "dipole layers between amorphous silica and largely crystalline hafnia", "design": {"dopant": "Ge", "codopant": "Th", "share": 75}, "added_cations_1e14_per_cm2": {"Ge": 1.81, "Th": 5.44}, "method": "Learned potentials made this structure. NEP89 quenched the two films, and PET-MAD relaxed them, and then, with every mass set to 25 u, melted the middle of the stack at 5000 K, held it at 3200 K for 4.5 ps, cooled it to 1400 K in 9 ps and then to 100 K, and relaxed it. r²SCAN at 500 eV (PAW, Γ point, dipole correction) then relaxed it for up to 12 steps, towards 0.12 eV/Å. Atoms tagged 0 stayed where the potentials put them, and those tagged 2 moved as one body. The undoped stacks' and crystalline oxides' values were calculated beforehand in the DFT code, with the same PAW files. A threshold shift is the vacuum step of a blank, which is the same stack with a layer of HfO₂, less this stack's.", "check_against_measurements": "This method missed its check: for six elements, differences between mean shifts were 0.32 V off, where 0.25 was allowed and predicting no change gives 0.44. That supports a large change's direction, and not its size. The other quantities are unchecked. No measured shift was compared for Ge. No measured shift was compared for Th.", "limits": "There is no silicon channel, gate metal or fixed charge, and the layer was put at the interface by hand. The potentials have no explicit long-range electrostatics. PET-MAD's energies favour large dipoles more than r²SCAN's do, so it probably exaggerates differences between layers. The slab's free faces can set its gap. The melt's height is fixed by an assumed volume for each oxide, which the added thickness mostly repeats.", "note": "This is one small glass. Its step scatters from glass to glass by 0.6 to 1.2 V, depending on the layer, so only the mean of many is a prediction. A state's shares are as the DFT code divides it among the atoms, and another division would give other shares.", "zero_of_the_shifts": "The blank only adds HfO₂ to HfO₂, which should shift nothing, yet its vacuum step lies 0.26 ± 0.05 V from that of the stack with no layer, for an unknown cause. So the zero of these shifts is unsure by about that much, and those from the blank were mostly more negative than the measured ones.", "threshold_shift_of_all_cells_V": {"mean": -0.305, "standard_error": 0.062, "cells": 126, "mean_from_the_stack_with_no_layer": -0.036}, "r2SCAN": {"vacuum_step_hafnia_less_silica_eV": -1.131, "slab_gap_eV": 4.363, "highest_filled_state_shares": {"Si": 0.01, "O": 0.95, "Hf": 0.01, "Ge": 0.0, "Th": 0.03}, "lowest_empty_state_shares": {"Si": 0.0, "O": 0.39, "Hf": 0.61, "Ge": 0.0, "Th": 0.0}, "threshold_shift_V": -0.413, "largest_force_left_eV_per_angstrom": 0.056, "dopants": {"Ge": {"effective_coordination_number": 3.93, "oxygen_bond_angstrom": 1.762, "share_of_its_oxygens_on_Si": 0.0, "share_of_its_oxygens_on_Hf": 0.5}, "Th": {"effective_coordination_number": 6.02, "oxygen_bond_angstrom": 2.357, "share_of_its_oxygens_on_Si": 0.27, "share_of_its_oxygens_on_Hf": 0.54}}, "Si_O_Si_bridges": 45, "oxygens_on_one_Si": 6, "O_O_bonds": 0}, "structure_from_the_learned_potentials": {"cell_angstrom": [10.5, 10.5, 29.0], "elements": "Si O Si Si Si O O O O Si O O Si O O O O O Si O O Si O O Si Si O Si O Si O O O O Si O O Si O Si O O O Si Si O Si Si Si O Si O O O Si O O O O O O O O Si O O O O O Si O O Hf O Hf O O O O O O Hf O O O Hf Hf O Hf O O Hf Hf Hf O O Hf O Hf O O Hf Hf Hf O Hf O O O Hf O O Hf Hf Hf O O O O O O Hf O O Hf O O O O O O O O O O Hf O O Hf Hf O O O O Ge O O O O O O O O Ge Th Th Th O O O Th Th O O O O O Th", "tags": "000010011100010000011100110110011101101110000110110000111001101111001000221212122212212122222111211121122122221122122121122111222221111112111111111111111111111111111111", "positions_angstrom": [[8.664, 9.329, 6.094], [10.185, 8.838, 6.033], [7.684, 6.596, 5.947], [7.259, 2.282, 8.373], [8.83, 8.626, 10.972], [2.057, 10.131, 6.015], [5.978, 1.662, 7.579], [2.581, 5.674, 11.221], [4.452, 7.485, 11.801], [2.798, 2.399, 8.919], [9.453, 3.037, 5.1], [3.985, 9.291, 7.49], [4.941, 5.082, 6.12], [0.443, 0.275, 9.599], [10.035, 4.465, 7.349], [1.264, 8.725, 8.079], [8.048, 9.364, 7.614], [1.68, 3.224, 8.146], [7.469, 8.053, 8.414], [3.74, 10.072, 12.37], [3.562, 7.325, 9.332], [2.132, 9.8, 12.255], [6.226, 5.941, 5.604], [8.746, 0.332, 5.484], [5.25, 4.379, 9.05], [3.877, 6.446, 10.679], [8.416, 2.32, 7.258], [8.29, 1.258, 11.155], [4.176, 3.164, 9.239], [5.539, 1.998, 6.034], [4.389, 0.881, 5.763], [1.248, 3.323, 18.331], [10.164, 8.319, 10.128], [7.652, 1.444, 9.683], [3.386, 0.126, 6.804], [2.081, 2.148, 10.344], [0.534, 4.905, 9.824], [2.026, 5.938, 5.968], [8.65, 10.179, 11.315], [4.869, 9.075, 11.676], [6.743, 3.741, 8.926], [6.88, 1.986, 5.111], [7.811, 8.13, 5.346], [4.512, 8.522, 8.792], [0.859, 4.606, 8.263], [9.77, 2.012, 11.15], [0.728, 1.375, 10.773], [1.22, 8.806, 6.457], [1.062, 5.087, 11.382], [5.049, 5.385, 10.29], [9.922, 4.499, 5.72], [8.8, 5.603, 5.325], [1.813, 5.718, 7.569], [5.887, 7.891, 8.273], [9.672, 6.806, 13.236], [0.978, 3.784, 12.308], [6.232, 9.305, 12.454], [4.932, 5.23, 7.724], [3.539, 5.602, 5.502], [1.999, 9.108, 10.763], [1.294, 0.736, 12.176], [0.9, 5.006, 5.204], [4.866, 9.466, 10.08], [0.889, 9.205, 9.574], [7.694, 8.035, 10.007], [1.232, 4.625, 15.214], [4.967, 3.49, 5.81], [1.839, 7.519, 5.715], [1.486, 9.088, 13.496], [8.409, 1.913, 5.687], [7.998, 6.759, 7.562], [3.024, 1.074, 8.048], [6.381, 5.151, 22.374], [7.493, 3.401, 22.083], [4.903, 0.021, 19.76], [10.214, 10.399, 21.886], [1.209, 0.963, 15.593], [7.824, 1.652, 23.897], [7.293, 1.596, 12.382], [5.015, 1.648, 23.849], [10.213, 3.394, 21.882], [3.717, 10.398, 23.472], [0.968, 1.624, 20.234], [2.245, 10.398, 22.08], [7.495, 10.403, 22.084], [1.887, 8.614, 18.324], [1.13, 1.648, 22.363], [6.236, 5.163, 20.254], [1.131, 8.648, 22.365], [2.573, 8.649, 23.895], [2.572, 1.651, 23.889], [8.969, 3.398, 23.47], [1.131, 5.147, 22.364], [10.111, 3.355, 19.668], [6.135, 1.578, 20.264], [5.447, 0.502, 14.747], [6.382, 8.652, 22.372], [3.271, 7.183, 18.766], [9.996, 6.917, 19.712], [8.901, 5.191, 20.025], [4.965, 10.401, 21.89], [4.935, 6.8, 19.773], [2.257, 5.201, 18.606], [8.968, 10.401, 23.472], [7.826, 5.149, 23.9], [2.222, 1.451, 18.281], [10.267, 1.649, 23.842], [5.016, 5.15, 23.848], [2.243, 6.898, 22.082], [6.379, 1.652, 22.373], [8.648, 5.707, 13.863], [3.805, 4.918, 19.807], [3.718, 6.897, 23.474], [3.715, 3.398, 23.473], [10.007, 0.05, 19.8], [10.212, 6.897, 21.882], [5.015, 8.648, 23.845], [1.723, 8.688, 16.417], [2.572, 5.148, 23.894], [0.859, 8.532, 20.174], [3.699, 1.946, 19.58], [8.971, 6.899, 23.473], [7.825, 8.655, 23.899], [8.986, 1.684, 19.518], [5.132, 3.32, 19.767], [4.136, 5.723, 14.753], [4.964, 6.899, 21.889], [10.267, 5.146, 23.839], [4.964, 3.399, 21.89], [2.244, 3.4, 22.077], [10.267, 8.644, 23.841], [0.813, 6.645, 18.103], [8.893, 8.838, 19.434], [9.063, 3.909, 17.867], [3.109, 10.069, 19.018], [0.463, 9.598, 15.195], [0.921, 5.18, 20.229], [7.493, 6.902, 22.089], [7.651, 3.019, 16.465], [7.499, 5.23, 18.545], [6.193, 6.811, 18.23], [5.746, 8.687, 20.2], [3.835, 1.472, 16.957], [7.126, 1.078, 16.583], [5.335, 0.739, 16.496], [6.372, 3.524, 18.16], [8.791, 7.987, 12.478], [0.729, 10.485, 18.214], [5.568, 10.034, 17.827], [9.292, 3.274, 15.303], [6.181, 3.294, 15.102], [10.288, 7.408, 14.612], [5.774, 4.381, 12.771], [3.021, 4.512, 15.308], [5.207, 2.444, 13.301], [6.28, 5.776, 14.405], [7.629, 9.955, 14.092], [7.494, 5.181, 16.32], [3.195, 3.04, 14.318], [9.628, 0.403, 13.988], [0.579, 2.412, 14.123], [9.84, 5.546, 16.036], [0.16, 6.242, 12.103], [6.871, 8.094, 15.305], [3.273, 4.549, 17.032], [9.104, 9.408, 16.12], [8.822, 6.739, 17.917], [7.531, 8.669, 17.484]]}, "structure_after_r2SCAN": {"cell_angstrom": [10.5, 10.5, 29.0], "elements": "Si O Si Si Si O O O O Si O O Si O O O O O Si O O Si O O Si Si O Si O Si O O O O Si O O Si O Si O O O Si Si O Si Si Si O Si O O O Si O O O O O O O O Si O O O O O Si O O Hf O Hf O O O O O O Hf O O O Hf Hf O Hf O O Hf Hf Hf O O Hf O Hf O O Hf Hf Hf O Hf O O O Hf O O Hf Hf Hf O O O O O O Hf O O Hf O O O O O O O O O O Hf O O Hf Hf O O O O Ge O O O O O O O O Ge Th Th Th O O O Th Th O O O O O Th", "tags": "000010011100010000011100110110011101101110000110110000111001101111001000221212122212212122222111211121122122221122122121122111222221111112111111111111111111111111111111", "positions_angstrom": [[8.664, 9.329, 6.094], [10.185, 8.838, 6.033], [7.684, 6.596, 5.947], [7.259, 2.282, 8.373], [8.865, 8.581, 10.922], [2.057, 10.131, 6.015], [5.978, 1.662, 7.579], [2.66, 5.57, 11.169], [4.47, 7.474, 11.782], [2.823, 2.414, 8.899], [9.453, 3.037, 5.1], [3.985, 9.291, 7.49], [4.941, 5.082, 6.12], [0.528, 0.234, 9.576], [10.035, 4.465, 7.349], [1.264, 8.725, 8.079], [8.048, 9.364, 7.614], [1.68, 3.224, 8.146], [7.469, 8.053, 8.414], [3.78, 10.039, 12.332], [3.563, 7.32, 9.325], [2.172, 9.731, 12.272], [6.226, 5.941, 5.604], [8.746, 0.332, 5.484], [5.28, 4.393, 9.046], [3.909, 6.43, 10.657], [8.416, 2.32, 7.258], [8.386, 1.212, 11.109], [4.201, 3.18, 9.217], [5.539, 1.998, 6.034], [4.389, 0.881, 5.763], [1.378, 2.908, 18.082], [10.162, 8.254, 10.04], [7.666, 1.424, 9.672], [3.386, 0.126, 6.804], [2.144, 2.138, 10.333], [0.545, 4.873, 9.821], [2.026, 5.938, 5.968], [8.78, 10.14, 11.262], [4.924, 9.052, 11.646], [6.766, 3.741, 8.92], [6.88, 1.986, 5.111], [7.811, 8.13, 5.346], [4.512, 8.522, 8.792], [0.859, 4.606, 8.263], [9.846, 1.984, 11.076], [0.801, 1.342, 10.73], [1.22, 8.806, 6.457], [1.126, 5.03, 11.36], [5.125, 5.426, 10.261], [9.922, 4.499, 5.72], [8.8, 5.603, 5.325], [1.813, 5.718, 7.569], [5.887, 7.891, 8.273], [9.739, 6.725, 13.139], [1.008, 3.737, 12.291], [6.335, 9.287, 12.315], [4.932, 5.23, 7.724], [3.539, 5.602, 5.502], [1.976, 8.998, 10.811], [1.358, 0.679, 12.122], [0.9, 5.006, 5.204], [4.855, 9.482, 10.06], [0.915, 9.152, 9.584], [7.686, 8.019, 10.003], [1.413, 4.362, 15.22], [4.967, 3.49, 5.81], [1.839, 7.519, 5.715], [1.576, 9.117, 13.578], [8.409, 1.913, 5.687], [7.998, 6.759, 7.562], [3.024, 1.074, 8.048], [6.522, 4.714, 22.087], [7.634, 2.964, 21.797], [4.974, -0.349, 19.482], [10.355, 9.961, 21.599], [1.376, 0.865, 15.807], [7.964, 1.215, 23.611], [7.457, 1.518, 12.375], [5.156, 1.211, 23.563], [10.354, 2.957, 21.595], [3.858, 9.961, 23.186], [1.091, 1.156, 19.932], [2.386, 9.96, 21.794], [7.636, 9.966, 21.798], [2.057, 8.161, 18.066], [1.27, 1.211, 22.076], [6.367, 4.736, 19.979], [1.272, 8.211, 22.079], [2.714, 8.212, 23.609], [2.713, 1.214, 23.602], [9.11, 2.961, 23.184], [1.272, 4.71, 22.077], [10.24, 2.919, 19.381], [6.245, 1.169, 19.992], [5.541, 0.22, 14.482], [6.523, 8.215, 22.085], [3.411, 6.728, 18.489], [10.14, 6.492, 19.469], [9.042, 4.758, 19.792], [5.106, 9.964, 21.603], [5.058, 6.363, 19.506], [2.399, 4.756, 18.356], [9.109, 9.963, 23.186], [7.966, 4.712, 23.613], [2.278, 1.02, 17.818], [10.408, 1.212, 23.556], [5.156, 4.713, 23.562], [2.384, 6.461, 21.795], [6.52, 1.214, 22.086], [8.729, 5.572, 13.659], [3.921, 4.499, 19.591], [3.858, 6.46, 23.187], [3.856, 2.961, 23.186], [10.145, -0.375, 19.52], [10.353, 6.46, 21.595], [5.156, 8.211, 23.559], [1.936, 8.301, 16.171], [2.713, 4.711, 23.608], [1.014, 8.098, 19.909], [3.844, 1.53, 19.168], [9.112, 6.462, 23.187], [7.966, 8.218, 23.613], [9.117, 1.253, 19.223], [5.237, 2.888, 19.455], [4.216, 5.491, 14.656], [5.105, 6.462, 21.602], [10.408, 4.709, 23.552], [5.105, 2.961, 21.604], [2.385, 2.963, 21.791], [10.408, 8.206, 23.555], [0.939, 6.206, 17.826], [9.005, 8.412, 19.268], [9.201, 3.524, 17.607], [3.214, 9.677, 18.664], [0.564, 9.481, 15.354], [1.061, 4.758, 19.963], [7.634, 6.465, 21.802], [7.789, 2.729, 16.158], [7.635, 4.811, 18.317], [6.303, 6.376, 17.964], [5.864, 8.274, 19.867], [3.953, 1.138, 16.605], [7.289, 0.772, 16.183], [5.472, 0.458, 16.221], [6.531, 3.109, 17.879], [8.858, 7.929, 12.418], [0.785, 9.962, 17.866], [5.735, 9.792, 17.573], [9.423, 3.114, 15.015], [6.265, 3.053, 14.885], [10.352, 7.267, 14.529], [5.811, 4.167, 12.597], [3.202, 4.206, 15.195], [5.284, 2.19, 13.094], [6.376, 5.515, 14.242], [7.778, 9.754, 14.052], [7.636, 4.881, 16.105], [3.274, 2.785, 14.13], [9.83, 0.253, 14.076], [0.738, 2.222, 14.061], [9.975, 5.338, 15.854], [0.288, 6.254, 12.027], [6.99, 7.86, 15.142], [3.557, 4.052, 16.889], [9.18, 9.129, 16.105], [8.936, 6.373, 17.736], [7.572, 8.267, 17.382]]}, "run_times": ["melt and quench of 2 cells with the learned potential PET-MAD, 64 runs (168 atoms): 3,576 to 6,918 s each on 4 vCPUs (AMD EPYC, Intel Xeon).", "r²SCAN relaxation, 127 runs (168 atoms): 183 to 1,219 s each on 16 vCPUs (AMD EPYC, Intel Xeon).", "HSE06 single point, 4 runs (168 atoms): 518 to 1,259 s each on 16 vCPUs (AMD EPYC, Intel Xeon)."]}